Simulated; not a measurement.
{"reaction": "WF5 + SiH4 → WHF4 + SiH3F", "what": "Exchange of F in tungsten pentafluoride with SiH4, giving the hydride and SiH3–F, in the gas", "about": "Each species is calculated as one uncharged molecule in vacuum, in its lowest form found, whatever its form in a real solid, liquid or vapour. Molecules are chosen to fill series, and some have never been made.", "series": ["Exchange of F in MF5 with SiH4, giving the hydride and SiH3–F, in the gas", "Exchange of X in WX5 with SiH4, giving the hydride and SiH3–X, in the gas", "Exchange of F in WF5 with a co-reactant, in the gas"], "method": {"program": "The DFT code, in Gaussian basis sets, with all electrons and scalar relativity (X2C).", "structures": "Shapes, conformers and spins were searched with the learned potential OrbMol-v2. The lowest few of each spin were then relaxed in PBE0-D3(BJ), which also gave the harmonic vibrations. That used x2c-TZVPPall on C and H, and the energies' basis on other atoms.", "energies": "Single points on those structures, each with a search for lower electronic states, in x2c-TZVPPall (quadruple zeta from K on) with added diffuse functions, and with no counterpoise correction. Open shells are unrestricted, and so is a singlet where that lowers it. Each species has the spin that is lowest in ωB97M-V, which is the main method. ωB97M(2) is a double hybrid. Its second-order term can fail badly for a partly filled d shell, above all in the first row.", "CCSD(T)": "On restricted Hartree–Fock orbitals, in x2c-TZVPPall, plus MP2's change on going to x2c-QZVPPall with added diffuse functions. Hf to Hg instead have cc-pwCVTZ-PP and cc-pwCVQZ-PP, with core potentials. The valence is correlated, with any shells just under it, and the rest is frozen. It isn't extrapolated to a complete basis.", "thermal_terms": "An ideal gas at 1 bar, of rigid rotors with PBE0-D3(BJ)'s unscaled harmonic vibrations. The entropy of modes under about 100 cm⁻¹ is damped by Grimme's formula. Only one conformer counts, so entropies and free energies of floppy molecules are rough. All the methods share these terms, and the spin–orbit shift.", "charges_and_bond_orders": "Intrinsic charges and spin populations come from the DFT code's own form of intrinsic atomic orbitals, and bond orders are Wiberg–Mayer indices in similar orbitals.", "spin_orbit_coupling": "Its shift is that of self-consistent two-component PBE0, in a triple-zeta basis with spin–orbit core potentials on heavy atoms. A light degenerate radical has its first-order lowering instead, and a free F, Cl or Br atom has its hydride's shift plus that lowering (an atom's from the DFT code's built-in PBE atom)."}, "check_against_measurements": "This reaction counts as unchecked, as the check had too few cases like it. On 30 measured exchange enthalpies (nearly all the mean, per ligand, of replacing all of a centre's halides, methyls or hydrides with HF or water), ωB97M-V is off by a mean of 5 kJ/mol (11%), and passes the marks that were set beforehand.", "check_of_the_search": "Of 139 random reactions that were searched again, with 2.5 times the effort and other random starts, 0 of 263 species and 2 of 32 saddles came out over 4 kJ/mol lower. The largest fall in a barrier was 41 kJ/mol (13%). The reaction enthalpies moved by a mean of 0.1 kJ/mol (0.04%). That leaves out 1 whose repeat hadn't ended.", "products_less_reactants": {"enthalpy_at_298_K_kJ_per_mol": {"ωB97M-V": -28.7, "PBE0-D3(BJ)": -22.0, "r²SCAN-D4": -17.3, "ωB97M(2)": -26.2, "CCSD(T)": -31.5}, "agreement": "The 5 values agree on its sign. They span 14 kJ/mol, or 50% of ωB97M-V's.", "its_parts_kJ_per_mol": {"ωB97M-V electronic energy": -33.4, "spin–orbit shift": 3.0, "PBE0-D3(BJ) zero-point energy": 4.3, "heating to 298 K": -2.7}, "PBE0-D3(BJ)_entropy_at_298_K_J_per_mol_K": 8, "ωB97M-V_Gibbs_energy_at_1_bar_kJ_per_mol": {"298 K": -31, "500 K": -34, "700 K": -37}, "D3(BJ)_dispersion's_part_of_PBE0's_value_kJ_per_mol": 0.2}, "barrier": {"path": "One step, in the reactant's spin, in which one molecule of silane passes a hydrogen to the centre and takes the ligand, through a four-membered ring. No other mechanism was searched, and one may be faster.", "search": "It's the lowest found in 16 tries with the learned potential OrbMol-v2, refined in PBE0-D3(BJ). It was followed downhill to both sides in PBE0-D3(BJ) too.", "check_against_measurements": "This kind of step is unchecked, as the check had no such case. A check on 9 measured activation energies (of β-hydride elimination from alkyls of B, Al and Ga, and of the decay of SiH4, Si2H6 and GeH4) missed its marks, as only 5 gave a saddle in PBE0. With ωB97M-V added for such saddles, 9 of the same cases give one, and ωB97M-V is off by a mean of 10 kJ/mol (6.3%), and most on Si2H6, whose saddle lies under its products. Its changes between like molecules are 83% off, and too few are clear for a verdict.", "from_the_separate_reactants_to_the_saddle_without_tunnelling": {"enthalpy_at_298_K_kJ_per_mol": {"ωB97M-V": 31.8, "PBE0-D3(BJ)": 32.1, "r²SCAN-D4": 27.5, "ωB97M(2)": 32.7, "CCSD(T)": 34.4}, "agreement": "The 5 values agree on its sign. They span 7 kJ/mol, or 22% of ωB97M-V's.", "its_parts_kJ_per_mol": {"ωB97M-V electronic energy": 22.1, "spin–orbit shift": 3.4, "PBE0-D3(BJ) zero-point energy": 11.5, "heating to 298 K": -5.3}, "PBE0-D3(BJ)_entropy_at_298_K_J_per_mol_K": -156, "ωB97M-V_Gibbs_energy_at_1_bar_kJ_per_mol": {"298 K": 78, "500 K": 110, "700 K": 141}, "D3(BJ)_dispersion's_part_of_PBE0's_value_kJ_per_mol": -10.5}, "saddle_in_PBE0-D3(BJ)": {"imaginary_wavenumber_cm⁻¹": 289, "breaking": [{"bond": "Si–H", "length_Å": 1.75, "order": 0.41}, {"bond": "W–F", "length_Å": 2.045, "order": 0.4}], "forming": [{"bond": "W–H", "length_Å": 1.834, "order": 0.41}, {"bond": "F–Si", "length_Å": 1.892, "order": 0.31}], "moving_hydrogen's_intrinsic_charge_e": -0.23, "centre's_intrinsic_charge_e": 2.09, "atoms_Å": "W 0.000 0.000 0.000; F -1.050 -0.636 -1.636; F -0.390 -1.677 0.670; F 1.622 -0.709 -0.583; F -0.280 1.657 -0.724; F 0.811 0.793 1.456; Si -2.803 -0.509 -0.938; H -1.797 0.110 0.354; H -3.063 -1.716 -1.755; H -3.129 0.774 -1.583; H -3.680 -0.709 0.252"}}, "repeat_with_ωB97M-V's_structures": {"barrier": {"enthalpy_at_298_K_kJ_per_mol": {"ωB97M-V": 30.0, "PBE0-D3(BJ)": 30.9, "r²SCAN-D4": 26.9, "ωB97M(2)": 30.9}, "change_from_the_first_kJ_per_mol": {"ωB97M-V electronic energy": -0.3, "zero-point energy": -2.0}}}, "rates": {"method": "Transition-state theory for this one path, with no tunnelling or recrossing, for a free precursor molecule in 100 Pa of the co-reactant. It's capped where the step or its reverse would outrun the collisions of hard spheres 5 Å across. It's the forward rate alone, in the high-pressure limit, so a small molecule at a reactor's pressure can be far slower, and a surface far faster. The rates aren't checked against measurements, and an error of 10 kJ/mol changes one 8-fold at 300 °C. The methods share their entropies, whose error can be tenfold too, and isn't in the spread.", "200 °C": {"log10_of_the_rate_per_s": {"ωB97M-V": -1.7, "PBE0-D3(BJ)": -1.7, "r²SCAN-D4": -1.2, "ωB97M(2)": -1.8, "CCSD(T)": -2.0}, "spread_across_methods_in_powers_of_ten": 0.8, "in_ωB97M-V": {"set_by": "the saddle", "ΔH_kJ_per_mol": 32, "log10_of_the_prefactor_of_exp(−ΔH/RT)_per_s": 1.8}}, "300 °C": {"log10_of_the_rate_per_s": {"ωB97M-V": -1.0, "PBE0-D3(BJ)": -1.0, "r²SCAN-D4": -0.6, "ωB97M(2)": -1.1, "CCSD(T)": -1.2}, "spread_across_methods_in_powers_of_ten": 0.6, "in_ωB97M-V": {"set_by": "the saddle", "ΔH_kJ_per_mol": 32, "log10_of_the_prefactor_of_exp(−ΔH/RT)_per_s": 1.9}}, "400 °C": {"log10_of_the_rate_per_s": {"ωB97M-V": -0.5, "PBE0-D3(BJ)": -0.5, "r²SCAN-D4": -0.2, "ωB97M(2)": -0.6, "CCSD(T)": -0.7}, "spread_across_methods_in_powers_of_ten": 0.5, "in_ωB97M-V": {"set_by": "the saddle", "ΔH_kJ_per_mol": 33, "log10_of_the_prefactor_of_exp(−ΔH/RT)_per_s": 2.0}}}, "species": [{"species": "WF5", "name": "tungsten pentafluoride", "formula": "F5W", "spin": "doublet", "⟨S²⟩_in_ωB97M-V": 0.752, "starts_relaxed": {"by the learned potential": 16, "by DFT, until clearly higher": 5}, "in_PBE0-D3(BJ)": {"bonds_to_the_centre": [{"ligand": "F", "count": 2, "distances_Å": {"W–F": 1.826}, "bond_order": 0.88, "relaxed_force_constant_N_per_m": 272, "ligand's_intrinsic_charge_e": -0.42}, {"ligand": "F", "count": 2, "distances_Å": {"W–F": 1.882}, "bond_order": 0.73, "relaxed_force_constant_N_per_m": 450, "ligand's_intrinsic_charge_e": -0.5}, {"ligand": "F", "count": 1, "distances_Å": {"W–F": 1.805}, "bond_order": 0.89, "relaxed_force_constant_N_per_m": 545, "ligand's_intrinsic_charge_e": -0.4}], "angles_degrees": {"F–W–F": [90, 109, 125, 126, 179]}, "centre's_charge_e": {"intrinsic": 2.25, "Bader": 3.08}, "centre's_intrinsic_spin_population": 0.84, "dipole_moment_D": 0.73, "highest_filled_level_eV": -6.92, "orbital_gap_eV": 3.11, "zero_point_energy_kJ_per_mol": 27.9, "entropy_at_298_K_J_per_mol_K": 373, "strongest_harmonic_infrared_bands_[cm⁻¹,km/mol]": [[194, 22], [647, 177], [663, 285], [748, 157], [760, 21]], "atoms_Å": "W 0.000 0.000 0.000; F -0.777 -0.632 -1.526; F -0.736 -1.440 0.963; F 1.660 -0.736 0.181; F 0.746 1.425 -0.978; F -0.762 1.170 1.144"}}, {"species": "SiH4", "name": "silane", "formula": "H4Si", "smiles": "[SiH4]", "spin": "singlet"}, {"species": "WHF4", "name": "tetrafluorohydridotungsten", "formula": "HF4W", "spin": "doublet", "⟨S²⟩_in_ωB97M-V": 0.753, "starts_relaxed": {"by the learned potential": 16, "by DFT, until clearly higher": 5}, "in_PBE0-D3(BJ)": {"bonds_to_the_centre": [{"ligand": "H", "count": 1, "distances_Å": {"W–H": 1.671}, "bond_order": 0.9, "relaxed_force_constant_N_per_m": 267, "ligand's_intrinsic_charge_e": -0.12}, {"ligand": "F", "count": 2, "distances_Å": {"W–F": 1.886}, "bond_order": 0.74, "relaxed_force_constant_N_per_m": 442, "ligand's_intrinsic_charge_e": -0.5}, {"ligand": "F", "count": 2, "distances_Å": {"W–F": 1.81}, "bond_order": 0.9, "relaxed_force_constant_N_per_m": 534, "ligand's_intrinsic_charge_e": -0.4}], "angles_degrees": {"F–W–F": [90, 142, 179], "F–W–H": [90, 109]}, "centre's_charge_e": {"intrinsic": 1.93, "Bader": 2.77}, "centre's_intrinsic_spin_population": 0.89, "dipole_moment_D": 0.23, "highest_filled_level_eV": -7.0, "orbital_gap_eV": 3.36, "zero_point_energy_kJ_per_mol": 42.1, "entropy_at_298_K_J_per_mol_K": 348, "strongest_harmonic_infrared_bands_[cm⁻¹,km/mol]": [[146, 24], [491, 23], [654, 300], [761, 211], [2133, 31]], "atoms_Å": "W 0.000 0.000 0.000; H -0.901 -0.476 -1.324; F -0.692 -1.437 1.007; F 1.613 -0.821 -0.054; F 0.709 1.446 -0.982; F -0.972 1.159 0.996"}}, {"species": "SiH3F", "name": "fluorosilane", "formula": "H3FSi", "spin": "singlet", "starts_relaxed": {"by the learned potential": 16, "by DFT, until clearly higher": 3}, "in_PBE0-D3(BJ)": {"bonds_to_the_centre": [{"ligand": "H", "count": 3, "distances_Å": {"Si–H": 1.481}, "bond_order": 0.93, "relaxed_force_constant_N_per_m": 290, "ligand's_intrinsic_charge_e": -0.15}, {"ligand": "F", "count": 1, "distances_Å": {"Si–F": 1.601}, "bond_order": 0.66, "relaxed_force_constant_N_per_m": 518, "ligand's_intrinsic_charge_e": -0.57}], "angles_degrees": {"F–Si–H": [108], "H–Si–H": [111]}, "centre's_charge_e": {"intrinsic": 1.01, "Bader": 2.88}, "dipole_moment_D": 1.3, "highest_filled_level_eV": -9.79, "orbital_gap_eV": 9.32, "zero_point_energy_kJ_per_mol": 71.4, "entropy_at_298_K_J_per_mol_K": 239, "strongest_harmonic_infrared_bands_[cm⁻¹,km/mol]": [[717, 103], [871, 65], [954, 155], [979, 183], [2250, 287]], "atoms_Å": "Si 0.000 0.000 0.000; H 0.004 1.118 -0.970; H -0.949 0.270 1.104; H 1.362 -0.237 0.529; F -0.480 -1.324 -0.762"}}], "run_times": ["search over shapes, conformers and spins, with the learned potential OrbMol-v2, 4 runs (5 to 6 atoms): 10 to 25 s each on 4 vCPUs (AMD EPYC, Intel Xeon).", "PBE0-D3(BJ) relaxations and vibrations, in the DFT code, 4 runs (5 to 6 atoms): 10 to 1,628 s each on 4 vCPUs (AMD EPYC).", "single points in four functionals, with PBE0's charges and bond orders, in the DFT code, 6 runs (5 to 6 atoms): 12 to 136 s each on 4 vCPUs (AMD EPYC).", "PBE0 single points without and with spin–orbit coupling, in the DFT code, 5 runs (5 to 11 atoms): 2 to 77 s each on 4 vCPUs (AMD EPYC).", "CCSD(T) in a triple-zeta basis, and MP2 in a quadruple-zeta one, in the DFT code (6 atoms): 285 s on 16 vCPUs (AMD EPYC).", "CCSD(T) in a triple-zeta basis, and MP2 in a quadruple-zeta one, in the DFT code, 2 runs (5 atoms): 4 to 5 s each on 4 vCPUs (AMD EPYC).", "CCSD(T) in a triple-zeta basis, and MP2 in a quadruple-zeta one, in the DFT code (6 atoms): 281 s on 8 vCPUs (AMD EPYC).", "search for the saddle point, with the learned potential OrbMol-v2 (11 atoms): 94 s on 4 vCPUs (AMD EPYC).", "PBE0-D3(BJ) saddle search and vibrations, in the DFT code (11 atoms): 1,063 s on 8 vCPUs (AMD EPYC).", "single points in four functionals, with PBE0's charges and bond orders, in the DFT code, 2 runs (11 atoms): 167 to 971 s each on 8 vCPUs (AMD EPYC, Intel Xeon).", "CCSD(T) in a triple-zeta basis, and MP2 in a quadruple-zeta one, in the DFT code, in which at least one calculation stopped for want of memory (11 atoms): 135 s on 16 vCPUs (AMD EPYC).", "CCSD(T) in a triple-zeta basis, and MP2 in a quadruple-zeta one, in the DFT code (11 atoms): 577 s on 32 vCPUs (AMD EPYC).", "ωB97M-V saddle search, relaxations and vibrations, in the DFT code (11 atoms): 3,350 s on 8 vCPUs (AMD EPYC)."]}